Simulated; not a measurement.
{"formula": "RhPdSn6", "space_group": "C2/m", "property": "plasma frequency and Fermi velocity", "method": {"name": "r²SCAN", "program": "The DFT code and BoltzTraP2 26.3.1", "known_error": "In our tests on 28 metals, its plasma frequencies missed the measured ones by 13% in the median and were mostly too high, most of all in the magnets Fe and FeSn, at 1.7 and 2.6 times the measured."}, "notes": ["BoltzTraP2 interpolated the bands from 6042 irreducible k-points. The sums over the Fermi surface are at 300 K, without spin–orbit coupling. The plasma frequency is Drude's, unscreened. All electrons are taken to have one mean free path λ, which isn't calculated. Correlations that make electrons heavier are left out.", "The remaining notes are on the crystal's structure and ground state.", "r²SCAN puts grey tin, the reference for Sn, about 0.1 eV per atom too far below white tin, the metal (against the real difference in Mehl et al., arXiv:2010.07168). So a metal's formation energy can be about 0.1 eV too high for each Sn atom, as our fit to measured intermetallics also finds, with a wide scatter. That changes its energy above the hull only where elemental Sn is a competing phase."], "structure": {"cell": {"a": 13.327, "b": 4.541, "c": 7.864, "beta": 126.33}, "sites": [["Rh", "2a", 0, 0, 0], ["Pd", "2d", 0, 0.5, 0.5], ["Sn", "4i", 0.0944, 0, 0.7645], ["Sn", "4i", 0.2489, 0, 0.257], ["Sn", "4i", 0.4121, 0, 0.748]], "relaxed_in": "r²SCAN", "starting_structure": "a calculated one from the Alexandria database"}, "values": {"plasma_frequency_eV": 4.11, "rms_fermi_velocity_1e5_m_per_s": 7.49, "resistivity_times_mean_free_path_1e-16_ohm_m2": 22.8, "lowest_plasma_frequency_eV": 4.07, "highest_plasma_frequency_eV": 4.19, "resistivity_times_mean_free_path_along_best_axis_1e-16_ohm_m2": 21.0, "resistivity_times_mean_free_path_along_worst_axis_1e-16_ohm_m2": 23.8}, "ground_state": {"method": "r²SCAN", "program": "dft", "energy_above_hull_meV_per_atom": 84, "magnetic_order": "none"}, "notes_on_the_results": {"notes": ["The plasma frequency is 4.19 eV at 5° from the normal to the bc plane, 4.08 at 5° from c and 4.07 along b, with a root mean square of 4.11. On their own k-mesh, these sums have 0.28 states per eV and atom at the Fermi level.", "The resistivity times λ is 21.0 × 10⁻¹⁶ Ω m² normal to the bc plane, 23.7 along b and 23.8 along c, with a harmonic mean of 22.8."]}, "run_times": {"this_property": ["r²SCAN single point with band energies, 12 runs (8 atoms, 240 k-points): from 9 s (bands at 320 k-points) to 42 s (bands at 2,014 k-points) on 16 vCPUs, summing to 4.6 min.", "BoltzTraP2, band interpolation and Boltzmann transport, 4 runs (8 atoms, 5 bands): from 6 s (106 irreducible k-points) to 28 s (2,186 irreducible k-points) on 4 vCPUs (AMD EPYC), summing to 50 s.", "BoltzTraP2, band interpolation and Boltzmann transport (8 atoms, 5 bands, 6,042 irreducible k-points): 96 s on 32 vCPUs (Intel Xeon).", "Together these used 2.1 vCPU-hours."]}}